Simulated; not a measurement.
{"formula": "V(PO4)F", "space_group": "P-1", "property": "relaxed structure and formation energy", "method": {"name": "r²SCAN+U (U = 1 eV on V)", "program": "dft", "known_error": "On oxides and halides with a U in our tests, it missed measured formation enthalpies by 0.03 eV per atom and volumes by 1% on average. Its competing phases and elements may have used any of our builds. Put on one zero, their energies agreed within 0.13 meV per atom in nine of ten, but about one magnetic run in fifty ended in another state."}, "notes": ["A learned potential took the relaxation's first steps, and DFT finished it. No distortion of lower symmetry was looked for, except any that an order of spins or orbitals brings, so the crystal may be unstable against one.", "The hull is built from a list of measured and predicted phases of these elements, in the same method. Most of those were relaxed by a learned potential and then loosely by DFT, which in a few left the potential's cell as it was.", "The energies of the metals with a U, and of O₂, F₂ and Cl₂, each have a shift that is fitted to measured formation enthalpies.", "In our tests on fluorides of Cr and Co, the method favoured the metal's higher valence by about 0.2 eV per metal atom, which bears on the energy above the hull.", "A label such as V1 counts that element's sites, in the structure's order.", "The formation energy is relative to V's fitted energy, black P (measured enthalpies usually start from red P or else from white P, which lies higher), O₂'s fitted energy and F₂'s fitted energy.", "In our tests on six oxides and oxyhalides of Ti or V with one d electron, the gap in r²SCAN with a U was 0.1 to 0.7 eV too narrow in three, but about 0.8 too wide in the three whose measured gaps are only 0.1 to 0.2 eV.", "r²SCAN+U can choose the wrong magnetic order, or give one to a crystal that really has none.", "A U can give moments to a compound with one d electron that really has none, as it does the metal SrVO₃, and VO₂, whose ions really pair."], "caution": "Some of these results are doubtful; see the notes after them.", "values": {"formation_energy_eV_per_atom": -2.498, "energy_above_hull_meV_per_atom": 86, "band_gap_eV": 0.95, "gap_is_direct": false, "least_direct_gap_eV": 0.97, "density_g_per_cm3": 3.56, "volume_Å3_per_atom": 11.0, "magnetic_order": "ferromagnetic", "kind_of_order_is_decided_in_this_method": false, "net_moment_μB_per_formula_unit": 1.0, "dimensions_of_bonding": 3, "is_polar": false, "nearest_neighbours_Å": {"P–O": 1.49, "V–F": 1.73, "V–O": 1.84}, "neighbours": {"V1": "6 O (2 at 1.84, 2 at 1.91 and 2 at 2.16 Å) [VO₆ octahedron, uneven bonds, angles 85 to 95°]", "V2": "2 F at 1.73 Å and 4 O (2 at 1.90 and 2 at 2.16 Å) [VF₂O₄ octahedron, uneven bonds, angles 87 to 93°]", "P": "4 O at 1.49 to 1.58 Å", "O1": "1 P at 1.58 Å and 2 V at 2.16 Å", "O2, O3 and O4": "1 P at 1.49 to 1.56 Å and 1 V at 1.84 to 1.91 Å (P–O–V 136 to 153°)", "F": "1 V at 1.73 Å"}, "shortest_distances_of_other_pairs_Å": {"V–V": 3.79}, "lowest_mixture_of_other_formulas": [{"formula": "VP2O7", "space_group": "P-1", "share_of_atoms": 0.714, "formation_energy_eV_per_atom": -2.462, "structure_is_from": "Alexandria"}, {"formula": "VOF2", "space_group": "Cc", "share_of_atoms": 0.286, "formation_energy_eV_per_atom": -2.88, "structure_is_from": "our own calculations"}], "energy_above_that_mixture_meV_per_atom": 83}, "structure": {"cell": {"a": 4.774, "b": 4.93, "c": 7.575, "alpha": 106.74, "beta": 91.8, "gamma": 113.82}, "sites": [["V", "1a", 0, 0, 0], ["V", "1b", 0, 0, 0.5], ["P", "2i", 0.3925, 0.7442, 0.196], ["O", "2i", 0.2409, 0.0863, 0.7707], ["O", "2i", 0.2524, 0.7943, 0.0315], ["O", "2i", 0.2762, 0.859, 0.3699], ["O", "2i", 0.2997, 0.3865, 0.1469], ["F", "2i", 0.2264, 0.3877, 0.519]], "relaxed_in": "r²SCAN+U (U = 1 eV on V)", "before_relaxation": {"source": "a calculated one from the Alexandria database", "space_group": "P-1", "cell": {"a": 4.835, "b": 5.027, "c": 7.736, "alpha": 107.05, "beta": 91.54, "gamma": 113.85}, "sites": [["V", "1a", 0, 0, 0], ["V", "1b", 0, 0, 0.5], ["P", "2i", 0.3912, 0.7458, 0.1965], ["O", "2i", 0.2436, 0.0869, 0.7709], ["O", "2i", 0.2546, 0.8007, 0.036], ["O", "2i", 0.2771, 0.8587, 0.3699], ["O", "2i", 0.2974, 0.3916, 0.1456], ["F", "2i", 0.2269, 0.3882, 0.5187]]}}, "notes_on_the_results": {"notes": ["The lowest orders that were compared lie within 1 meV per magnetic atom of each other, so in this method the crystal would order only below about 10 K, if at all, unless other pairs of spins couple more strongly.", "Through its 6 O, V1 shares corners with 2 V (V–O–V 122°) and 6 P. Through its 4 O and 2 F, V2 shares corners with 2 V (V–O–V 122°) and 4 P. Through its 4 O, P shares corners with 5 V.", "The crystal lies 86 meV per atom above another structure of this formula, one from the Materials Project in space group C2/c. That structure has a formation energy of −2.584 eV per atom and 11.6 Å³ per atom, and is listed with 14 atoms in its primitive cell. On its own mesh of k-points, that structure's gap is 1.3 eV in r²SCAN+U (a full calculation may find another magnetic order, and a gap that differs by about 1 eV). The Materials Project or the COD lists a sample in that space group.", "The magnetic order is undecided, since the lowest states are too close to rank with confidence.", "The gap depends on the order: in r²SCAN+U and on the same k-points, another state, with opposed spins and no net moment, has a gap that is 0.19 eV wider.", "Occupations of the d shells' natural orbitals, out of 1 for each spin, with U = 1 eV on V: V1, majority 0.99, 0.35, 0.27, 0.24, 0.22 and minority 0.30, 0.23, 0.18, 0.17, 0.09; V2, majority 0.99, 0.33, 0.24, 0.23, 0.22 and minority 0.30, 0.23, 0.20, 0.18, 0.10.", "The electrons with a U may settle in several states, and this is the lowest that a search found in this cell.", "The band gap is indirect, from a point near k = (−0.58, 0.22, 0.16) to the zone-boundary point k = (0.5, −0.5, 0). Both edges of the gap belong to the majority spin. The least direct gap within one spin lies at the zone-boundary point k = (0.5, −0.5, 0). Here k is in the reciprocal axes of the conventional cell."]}, "run_times": {"relaxation_and_ground_state": ["The learned potential PET-OMat, first guess at the structure, which DFT may not use (14 atoms): 10 s on 4 vCPUs (AMD EPYC).", "r²SCAN+U single point, 25 runs (spin-polarised): from 7 s (14 atoms, 75 k-points) to 70 s (28 atoms, 72 k-points, light settings) on 16 vCPUs, summing to 7.1 min.", "r²SCAN+U single point, 3 runs (14 atoms, light settings): from 6 s to 7 s (both of those: 40 k-points, spin-polarised) on 4 vCPUs (AMD EPYC), summing to 20 s.", "r²SCAN+U search for the lowest filling of the orbitals, 2 runs (14 atoms, 18 k-points, spin-polarised, light settings): 8 to 20 s each on 4 vCPUs (AMD EPYC).", "r²SCAN+U relaxation (14 atoms, 120 k-points, spin-polarised, 8 steps): 21 s on 16 vCPUs (Intel Xeon).", "r²SCAN+U single point with band energies, 3 runs (14 atoms, 288 k-points, spin-polarised): from 16 s (bands at 22 k-points) to 22 s (bands at 15 k-points) on 16 vCPUs, summing to 57 s.", "Together these used 2.3 vCPU-hours."]}}